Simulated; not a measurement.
{"formula": "GeS", "space_group": "P4/nmm", "property": "band gap under pressure", "method": {"name": "r²SCAN+rVV10, from cells of slightly less and more volume with the shape and atoms relaxed, at 0 K", "program": "dft", "known_error": "In our tests of r²SCAN on nine mostly stiff crystals without moments, the gap's dE/d ln V was on average 1.0 eV from the measured one and its dE/dP 7 meV per GPa, though a soft crystal's error per GPa can be many times that."}, "notes": ["Its molecules, chains or layers are only weakly bound to one another, so the modulus, and any slope per GPa, is rough."], "caution": "Some of these results are doubtful; see the notes after them.", "structure": {"origin_choice": 2, "cell": {"a": 3.836, "c": 5.617}, "sites": [["Ge", "2c", 0.25, 0.25, 0.2139], ["S", "2c", 0.25, 0.25, 0.7858]], "relaxed_in": "r²SCAN+rVV10", "starting_structure": "a guess, made by putting other elements into another crystal's structure, and relaxing or resizing it with learned potentials"}, "values": {"gap_slope_with_pressure_meV_per_GPa": -192, "gap_slope_with_log_volume_eV": 4.82, "least_direct_gap_slope_with_log_volume_eV": 4.83, "hydrostatic_bulk_modulus_GPa": 25.1}, "measured": ["Measured on GeS (alpha-SnS type, Pnma): bulk modulus 40.7 GPa."], "ground_state": {"method": "r²SCAN+rVV10", "program": "dft", "energy_above_hull_meV_per_atom": 110, "band_gap_eV": 0.85, "magnetic_order": "none"}, "notes_on_the_results": {"notes": ["With 2% less and more volume (steps of 0.02 in ln V), and the shape and atoms relaxed, the pressure changes by +0.53 and −0.48 GPa, which is a bulk modulus of 25.1 GPa. Each 1% of volume changes a by 0.20% and c by 0.60%.", "The r²SCAN+rVV10 gap changes by −97 meV when squeezed and by +96 meV when stretched, so dE/d ln V is 4.82 eV and dE/dP is −191.7 meV per GPa.", "The gap stays direct, so the least direct gap has nearly the same slope.", "Its elastic constants didn't settle whether the structure is mechanically stable, and these results are for it with its symmetry kept.", "The remaining notes are on the crystal's structure and ground state.", "Another structure of this formula, a measured one (COD 2107064) in space group Pnma, lies 90 meV per atom below the crystal.", "At its size, the gap in r²SCAN+rVV10 is typically 20 to 40% too narrow, by our tests, and can be under half the real one."]}, "run_times": {"this_property": ["r²SCAN+rVV10 relaxation in a fixed cell, 5 runs (4 atoms, 490 k-points): from 6 s (1 step) to 9 s (4 steps) on 4 vCPUs (AMD EPYC), summing to 36 s.", "r²SCAN+rVV10 single point with band energies, 3 runs (4 atoms, bands at 48 k-points): from 7 s to 9 s (both of those: 256 k-points) on 4 vCPUs (AMD EPYC), summing to 23 s.", "Together these used 3.9 vCPU-minutes."]}}